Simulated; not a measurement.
{"formula": "CaAg6Ga4", "space_group": "P-6m2", "property": "plasma frequency and Fermi velocity", "method": {"name": "r²SCAN", "program": "The DFT code and BoltzTraP2 26.3.1", "known_error": "In our tests on 28 metals, its plasma frequencies missed the measured ones by 13% in the median and were mostly too high, most of all in the magnets Fe and FeSn, at 1.7 and 2.6 times the measured."}, "notes": ["BoltzTraP2 interpolated the bands from 576 irreducible k-points. The sums over the Fermi surface are at 300 K, without spin–orbit coupling. The plasma frequency is Drude's, unscreened. All electrons are taken to have one mean free path λ, which isn't calculated. Correlations that make electrons heavier are left out."], "values": {"plasma_frequency_eV": 5.62, "rms_fermi_velocity_1e5_m_per_s": 8.02, "resistivity_times_mean_free_path_1e-16_ohm_m2": 13.6, "lowest_plasma_frequency_eV": 5.17, "highest_plasma_frequency_eV": 6.44, "resistivity_times_mean_free_path_along_best_axis_1e-16_ohm_m2": 10.8, "resistivity_times_mean_free_path_along_worst_axis_1e-16_ohm_m2": 15.6}, "structure": {"cell": {"a": 7.422, "c": 4.309}, "sites": [["Ca", "1a", 0, 0, 0], ["Ag", "3j", 0.5366, 0.4634, 0], ["Ag", "3k", 0.203, 0.797, 0.5], ["Ga", "1c", "1/3", "2/3", 0], ["Ga", "3k", 0.7998, 0.2002, 0.5]], "relaxed_in": "r²SCAN", "starting_structure": "a calculated one from the Alexandria database"}, "ground_state": {"method": "r²SCAN", "program": "dft", "energy_above_hull_meV_per_atom": 67, "magnetic_order": "none"}, "notes_on_the_results": {"notes": ["The plasma frequency is 5.17 eV in the ab plane and 6.44 along c, with a root mean square of 5.62. On their own k-mesh, these sums have 0.35 states per eV and atom at the Fermi level.", "The resistivity times λ is 15.6 × 10⁻¹⁶ Ω m² in the ab plane and 10.8 along c, with a harmonic mean of 13.6."]}, "run_times": {"this_property": ["r²SCAN single point with band energies (11 atoms, 243 k-points, bands at 48 k-points): 61 s on 4 vCPUs (Intel Xeon).", "r²SCAN single point with band energies, 6 runs (11 atoms, 243 k-points): from 11 s (bands at 96 k-points) to 34 s (bands at 576 k-points) on 16 vCPUs (AMD EPYC), summing to 2.5 min.", "BoltzTraP2, band interpolation and Boltzmann transport, 4 runs (11 atoms, 7 bands): from 10 s (96 irreducible k-points) to 13 s (576 irreducible k-points) on 4 vCPUs (AMD EPYC), summing to 48 s.", "Together these used 47 vCPU-minutes."]}}